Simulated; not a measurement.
{"formula": "Mg2NiSn2", "space_group": "C2/m", "property": "Bader charges", "method": {"name": "r²SCAN, with Bader's analysis of the density", "program": "our DFT code", "known_error": "In our tests on over 100 crystals, our DFT code's and VASP's mean charges of an element differed by 0.01 e in the median, and by about 0.3 e at most, in perchlorates, where our DFT code's match a calculation with all the electrons."}, "notes": ["Sites are numbered by element in the order of the structure's list, and are given only where an element's atoms differ by 0.05 e or more.", "A Bader charge is not an oxidation state: in a salt it's usually smaller, and in an alloy it also counts how the atoms share the space.", "Our own script averages the atoms' charges, and gives any maximum of the density on a bond between two like atoms of a non-metal or metalloid to those atoms.", "Electrons between the atoms, as in an electride, count as an atom's unless the density has a maximum there.", "The values leave out spin–orbit coupling.", "The remaining notes are on the crystal's structure and ground state.", "r²SCAN puts grey tin, the reference for Sn, about 0.1 eV per atom too far below white tin, the metal (against the real difference in Mehl et al., arXiv:2010.07168). So a metal's formation energy can be about 0.1 eV too high for each Sn atom, as our fit to measured intermetallics also finds, with a wide scatter. That changes its energy above the hull only where elemental Sn is a competing phase."], "values": {"mean_charges_e": {"Mg": 1.53, "Ni": -1.36, "Sn": -0.85}, "charges_of_unlike_sites_e": {"Sn1": -1.22, "Sn2": -0.48}, "mean_basin_volumes_Å3": {"Mg": 7.3, "Ni": 23.3, "Sn": 32.6}}, "structure": {"cell": {"a": 9.848, "b": 4.133, "c": 10.233, "beta": 98.2}, "sites": [["Mg", "4i", 0.0873, 0, 0.1846], ["Mg", "4i", 0.4043, 0, 0.3404], ["Ni", "4i", 0.1971, 0, 0.818], ["Sn", "4i", 0.3001, 0, 0.6018], ["Sn", "4i", 0.3622, 0, 0.0457]], "relaxed_in": "r²SCAN", "starting_structure": "a guess, made by putting other elements into a known structure and scaling its cell"}, "ground_state": {"method": "r²SCAN", "program": "our DFT code", "energy_above_hull_meV_per_atom": 44, "magnetic_order": "none"}, "notes_on_the_results": {"notes": ["The remaining notes are on the crystal's structure and ground state.", "The crystal's relaxation began in space group P-1 with 10 atoms in the primitive cell, and ended within 0.03 Å of the higher symmetry of space group C2/m."]}, "run_times": {"this_property": ["Our DFT code, r²SCAN single point with Bader charges (10 atoms, 486 k-points): 26 s on 16 vCPUs (AMD EPYC)."]}}